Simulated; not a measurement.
{"formula": "HfVSi", "space_group": "P4/nmm", "property": "relaxed structure and formation energy", "method": {"name": "r²SCAN", "program": "dft", "known_error": "On alloys and other crystals with few anions or none in our tests, it missed measured formation enthalpies by 0.05 eV per atom and volumes by 1.5% on average."}, "notes": ["A learned potential took the relaxation's first steps, and DFT finished it. No distortion of lower symmetry was looked for, except any that an order of spins or orbitals brings, so the crystal may be unstable against one.", "The values with spin–orbit coupling rest on a further run, with no atom moved. All the others leave it out.", "The hull is built from a list of measured and predicted phases of these elements, in the same method. Most of those were relaxed by a learned potential and then loosely by DFT, which in a few left the potential's cell as it was.", "In our tests the cohesive energies of 22 transition metals missed by 0.4 eV per atom on average, and a compound carries its elements' errors in proportion.", "The states at the Fermi level are averaged over about 0.1 eV.", "The formation energy is relative to hcp Hf, bcc V and diamond Si."], "structure": {"origin_choice": 2, "cell": {"a": 3.645, "c": 7.152}, "sites": [["Hf", "2c", 0.25, 0.25, 0.3608], ["V", "2a", 0.75, 0.25, 0], ["Si", "2c", 0.25, 0.25, 0.7529]], "relaxed_in": "r²SCAN", "before_relaxation": {"source": "a calculated one from the Materials Project", "space_group": "P4/nmm", "origin_choice": 2, "cell": {"a": 3.647, "c": 7.139}, "sites": [["Hf", "2c", 0.25, 0.25, 0.3604], ["V", "2a", 0.75, 0.25, 0], ["Si", "2c", 0.25, 0.25, 0.7528]]}}, "values": {"formation_energy_eV_per_atom": -0.784, "energy_above_hull_meV_per_atom": 0, "cohesive_energy_eV_per_atom": 6.02, "band_gap_eV": 0.0, "states_at_fermi_level_per_eV_per_atom": 0.39, "unenhanced_sommerfeld_coefficient_mJ_per_K2_per_mol_of_atoms": 0.92, "density_g_per_cm3": 9.0, "volume_Å3_per_atom": 15.84, "magnetic_order": "none", "formation_energy_with_spin_orbit_eV_per_atom": -0.785, "band_gap_with_spin_orbit_eV": 0.0, "states_at_fermi_level_with_spin_orbit_per_eV_per_atom": 0.39, "dimensions_of_bonding": 3, "is_polar": false, "nearest_neighbours_Å": {"V–Si": 2.54, "Hf–Si": 2.7}, "neighbours": {"Hf": "5 Si (4 at 2.70 and 1 at 2.80 Å), 4 V at 3.16 Å and 8 Hf (4 at 3.26 and 4 at 3.64 Å)", "V": "4 Si at 2.54 Å, 4 V at 2.58 Å and 4 Hf at 3.16 Å [distorted cuboctahedron]", "Si": "4 V at 2.54 Å and 5 Hf (4 at 2.70 and 1 at 2.80 Å)"}, "shortest_distances_of_other_pairs_Å": {"Si–Si": 3.64}, "lowest_mixture_of_other_formulas": [{"formula": "Hf2Si", "space_group": "I4/mcm", "share_of_atoms": 0.417, "formation_energy_eV_per_atom": -0.789, "structure_is_from": "the Materials Project"}, {"formula": "V3Si", "space_group": "Pm-3n", "share_of_atoms": 0.333, "formation_energy_eV_per_atom": -0.509, "structure_is_from": "the Materials Project"}, {"formula": "Hf2V3Si4", "space_group": "P2_1/c", "share_of_atoms": 0.25, "formation_energy_eV_per_atom": -0.801, "structure_is_from": "Alexandria"}], "energy_above_that_mixture_meV_per_atom": -85}, "notes_on_the_results": {"notes": ["Learned potentials relaxed some other structures of this formula and put them higher, and DFT didn't calculate them, so one may still be lower. The nearest are in space groups Pnma and Amm2, and are estimated to lie about 40 and 330 meV per atom higher.", "The relaxed crystal is itself among the listed phases, one from the Materials Project, and the Materials Project or the COD lists a sample in its space group.", "No lower state came from starting with parallel or opposed spins."]}, "run_times": {"relaxation_and_ground_state": ["r²SCAN single point, 11 runs: from 4 s (6 atoms, 384 k-points, light settings) to 45 s (12 atoms, 196 k-points, spin-polarised, light settings) on 4 vCPUs (AMD EPYC), summing to 3.6 min.", "r²SCAN single point (12 atoms, 192 k-points, spin-polarised, light settings): 15 s on 16 vCPUs (AMD EPYC).", "r²SCAN relaxation, 2 runs (6 atoms, 384 k-points, spin-polarised, 6 steps): 27 to 29 s each on 16 vCPUs (AMD EPYC).", "r²SCAN single point with band energies (6 atoms, 486 k-points, bands at 234 k-points): 16 s on 4 vCPUs (AMD EPYC).", "r²SCAN single point with density of states (6 atoms, 216 k-points, 1,728-point k-mesh for the density of states): 6 s on 4 vCPUs (AMD EPYC).", "r²SCAN+SOC single point with density of states (6 atoms, 216 k-points, 1,728-point k-mesh for the density of states): 35 s on 16 vCPUs (AMD EPYC).", "Together these used 44 vCPU-minutes."]}}